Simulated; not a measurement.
{"formula": "MgMnRh2", "space_group": "P4/mmm", "property": "altermagnetism and spin splitting", "method": {"name": "r²SCAN", "program": "dft", "known_error": "Its classing of a given order agreed with a second analysis for all 137 antiferromagnets in our tests, so it is as sure as the calculated order and structure."}, "notes": ["In the calculated order, spins are opposed in half of the Mn–Mn pairs at 3.05 Å and in half at 4.31 Å. The real crystal's pattern can be another.", "The remaining notes are on the crystal's structure and ground state.", "r²SCAN can give a metal moments that are too large, or that the real one lacks, and can choose the wrong order."], "caution": "The crystal's structure or ground state is in some doubt; see the notes after the results.", "structure": {"cell": {"a": 3.051, "c": 6.135}, "sites": [["Mg", "1a", 0, 0, 0], ["Mn", "1b", 0, 0, 0.5], ["Rh", "2h", 0.5, 0.5, 0.2599]], "relaxed_in": "r²SCAN", "starting_structure": "a calculated one from the Open Quantum Materials Database"}, "values": {"is_altermagnet": false, "largest_spin_moment_within_a_sphere_μB": 3.79}, "ground_state": {"method": "r²SCAN", "program": "dft", "energy_above_hull_meV_per_atom": 0, "magnetic_order": "antiferromagnetic"}, "notes_on_the_results": {"notes": ["It isn't an altermagnet, since a translation takes one spin's atoms to the other's, which makes the two spins' bands the same at every k-point. None of the orders that were searched is one.", "The remaining notes are on the crystal's structure and ground state.", "In its magnetic order, a distortion shifts atoms by up to 0.02 Å, which is averaged out in the structure that is given."]}}